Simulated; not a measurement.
{"formula": "In2O3", "space_group": "Pbcn", "property": "point defect", "of": {"defect": "In vacancy"}, "method": {"name": "r²SCAN supercell at one k-point, searched from several starting structures in PBEsol, corrected for its size, and set against HSE06's band edges", "program": "VASP 6.6.1, with our DFT code for the band edges and the permittivity, and pydefect 0.10.1 for the correction", "known_error": "This sort of defect wasn't checked systematically, but donors' levels deeper than 0.1 eV were 0.4 eV from measured ones on average, and anion vacancies' 0.6 eV, and localised holes were up to 0.8 eV too deep; formation energies were 0.5 eV off for Schottky and Frenkel pairs, nearly all in halides, and a like calculation of neutral oxygen vacancies was 0.8 eV off."}, "notes": ["Charges from +3 to −3 were calculated, in a supercell of 80 atoms whose images lie 11.0 Å apart. There, at one mean-value k-point, away from Γ, VASP relaxed 68 defect structures with PBEsol, and then, with r²SCAN, the best at each charge that the defect held. A relaxation stops, often at its first step in the second functional, once it is predicted to gain under 4 meV more in the first or 8 meV in the second, and that gain is counted. One that runs out of steps may have up to 50 meV left. The size correction (after Kumagai and Oba) uses a static permittivity of 12.1 to 15.0 by axis.", "O₂ is taken as no richer than at 1000 K and 1 bar, and all else is at 0 K.", "The remaining notes are on the crystal's structure and ground state.", "The gap of an oxide of Zn, Cd, In or tetravalent Sn in r²SCAN is often half the real one."], "caution": "Some of these results are doubtful; see the notes after them.", "structure": {"cell": {"a": 7.974, "b": 5.516, "c": 5.611}, "sites": [["In", "8d", 0.1146, 0.2475, 0.0288], ["O", "4c", 0, 0.9573, 0.25], ["O", "8d", 0.1508, 0.3903, 0.3955]], "relaxed_in": "r²SCAN", "starting_structure": "a calculated one from the Materials Project"}, "values": {"host_band_gap_eV": 2.48, "stable_charges": [3, 2, 1, -1, -3], "further_charges_may_be_stable": true, "transition_levels": [{"charges": "+3/+2", "above_valence_band_eV": 0.28, "below_conduction_band_eV": 2.2}, {"charges": "+2/+1", "above_valence_band_eV": 1.04, "below_conduction_band_eV": 1.44}, {"charges": "+1/-1", "above_valence_band_eV": 1.65, "below_conduction_band_eV": 0.82}, {"charges": "-1/-3", "above_valence_band_eV": 2.01, "below_conduction_band_eV": 0.46}], "formation_energy_with_fermi_level_at_valence_band_top_eV": {"+3": 2.67, "+2": 2.95, "+1": 3.99, "0": 5.65, "-1": 7.29, "-3": 11.31}, "formation_energy_with_fermi_level_in_mid_gap_eV": 5.22, "growth_for_these_energies": {"favours_the_defect": "most", "chemical_potentials_from_elements_at_0_K_eV": {"In": -2.88}, "in_equilibrium_with": ["O₂ gas at 1000 K and 1 bar"]}, "opposite_growth": {"chemical_potentials_from_elements_at_0_K_eV": {"In": -0.22}, "in_equilibrium_with": ["solid InO from Alexandria"], "adds_to_formation_energy_eV": 2.66}, "unpaired_electrons": {"+3": 0, "+2": 1, "+1": 0, "-1": 0, "-3": 0}, "capture_of_a_carrier": {"charge_before": 2, "captures": "electron", "zero_phonon_line_eV": 1.44, "relaxation_energy_eV": 0.76, "mean_phonon_energy_meV": 54, "huang_rhys_factor": 14.1, "classical_barrier_to_nonradiative_capture_eV": 0.15, "emission_peak_if_radiative_eV": 0.68, "emission_width_at_300_K_eV": 0.54}}, "ground_state": {"method": "r²SCAN", "program": "our DFT code", "energy_above_hull_meV_per_atom": 39, "magnetic_order": "none"}, "notes_on_the_results": {"notes": ["Aligned by the mean electrostatic potential, HSE06's valence-band top lies 0.74 eV below r²SCAN's, and its conduction-band bottom 0.15 eV above r²SCAN's, whose gap is 1.59 eV with the supercell's settings. Unless it is said below, a deep level stays put while those edges move, so its depth changes by that edge's shift.", "The level (+1/−1) takes more than one electron at once, but there the charge 0 lies 0.01 eV higher, so near that a negative U isn't shown. The level (−1/−3) takes more than one electron at once, but there the charge −2 lies 0.06 eV higher with its hole self-trapped (and its self-interaction taken out), so near that a negative U isn't shown.", "At a charge of −3, its 6 nearest O (at first 2.14 to 2.30 Å away) move by 0.1 to 0.3 Å outwards. At a charge of −1, its 6 nearest O (at first 2.14 to 2.30 Å away) move by up to 0.4 Å outwards and 0.4 Å inwards, and two O have formed a bond of 1.50 Å. At a charge of +1, one O atom nearby moves 2.4 Å, into the empty site, and then has 2 O at 1.44 to 1.48 Å. At a charge of +2, with one unpaired electron and 64% of the atoms' spin on two O, one O atom nearby moves 2.5 Å, into the empty site, and then has 2 O at 1.39 to 1.44 Å. At a charge of +3, one O atom nearby moves 2.1 Å, into the empty site, and then has 2 O at 1.39 to 1.47 Å, while one other O atom moves 1.5 Å, and 4 atoms have between them formed 3 O–O bonds of 1.39 to 1.51 Å.", "The energy for the charge of −2 is that of a trapped hole, with its self-interaction taken out.", "At a charge of +2 the defect can capture an electron from the conduction-band bottom, which frees 1.44 eV. The atoms then move, by 2.7 amu^½ Å in mass-weighted distance, and give 0.76 eV to phonons, so the emission peaks at 0.68 eV. Of that relaxation, 0.25 eV is the correction for the cell's size, mostly for the ions' polarisation beyond it. The motion and its forces are only those within the cell. By the forces that set off that motion, the phonons' mean energy is 54 meV, and so the Huang–Rhys factor is 14. That makes the band 0.47 eV wide at half its height in the cold, and 0.54 eV at 300 K. The two states' parabolas cross 0.15 eV up, which is the classical barrier to capture without light. Any error in HSE06's gap passes into these energies. Stiff modes rule the phonons' mean energy, so the Huang–Rhys factor is a lower bound. In our tests in GaN, this method's emission peaks were 0.15 to 0.9 eV too low.", "At a charge of −1 or above, the vacancy's holes can bond the anions around it in many ways. So further starting structures brought those anions together, or moved one towards the empty site. The most promising new structures, if any, were also relaxed in r²SCAN, and count where it finds them clearly lower. A still lower one isn't ruled out. That near the valence-band top, and at so high a charge, (+3/+2) may not lie in the gap at all, given the error of the correction for the cell's size.", "With the Fermi level at the valence-band top, the formation energy is 9.36 eV at a charge of −2. By these runs that charge is never stable.", "The size correction reaches 2.2 eV, so the energy at a charge of −3 is less sure. The level (+3/+2) lies inside r²SCAN's own valence band, and would leave the gap if it moved with that edge to HSE06's. By this method, the last hole at a charge of +3 is bound hardly more deeply, if at all, than one that traps itself in the perfect crystal, which gains 0.41 eV with its self-interaction avoided. So it may belong or pass to the host, and that charge may not be stable. Only the nearest neighbours are listed, so longer bonds may be left out. HSE06 often makes so wide a gap too narrow, by a few tenths of an eV or, in the widest, by over 2 eV, so levels may lie further from one edge or both than is given, and one just inside the true gap may be missed. The edges' error also passes into the formation energies of charged states, and of those with a shallow or localised carrier.", "The remaining notes are on the crystal's structure and ground state.", "The crystal lies 39 meV per atom above another structure of this formula, a measured one (COD 2310009) in space group Ia-3."]}, "run_times": {"this_property": ["Our DFT code, r²SCAN single point (20 atoms, 36 k-points): 10 s on 4 vCPUs (AMD EPYC).", "Our DFT code, HSE06 single point with band energies (20 atoms, 32 k-points, bands at 2 k-points): 2.6 min on 16 vCPUs (Intel Xeon).", "Our DFT code, r²SCAN single point with band energies (20 atoms, 90 k-points, bands at 4 k-points): 10 s on 4 vCPUs (AMD EPYC).", "Our DFT code, r²SCAN DFPT Γ-point phonons, permittivity and Born charges with their ground state (20 atoms, 72 k-points, further k-points of its own for the field's response): 2.3 min on 16 vCPUs (AMD EPYC).", "pydefect, finite-size charge corrections, 83 runs: 2 to 4 s each on 4 vCPUs, summing to 3.5 min.", "Its runs, timed or not, include those on the perfect crystal, and any on an element, but not those behind its hull of competing phases."]}}